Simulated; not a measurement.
{"formula": "Ho5NiSb2", "space_group": "Pnma", "property": "Mössbauer parameters", "of": {"nucleus": "121Sb"}, "method": {"name": "r²SCAN+rVV10", "program": "our DFT code", "known_error": "In our tests its isomer shifts missed 16 measured ones by 0.5 mm/s on average, and its quadrupole couplings missed 83 measured ones of various elements, three of them Sb's, by 10% in the median."}, "notes": ["The parameters are for atoms at rest. Velocities are for the γ ray of 37.13 keV. The coupling is eQVzz, for the ground level's tabulated quadrupole moment Q of −543 mb (Stone, IAEA, INDC(NDS)-0833, 2021).", "The hyperfine field rests on the calculated magnetic order, leaves out its orbital and dipolar parts, and isn't given as a value. At Sb in Pd₂MnSb it was 15% too large (Phys. Rev. C 13, OSTI 7362589).", "The isomer shift is against InSb, from the density at the nucleus by a straight line that is fitted to the measured shifts of 16 sites. In our tests that line put InSb itself at +0.47 mm/s, and not at zero. How well it ranks similar crystals hasn't been tested. Any hyperfine field from the 4f moments of Ho is left out.", "Spin–orbit coupling is left out, which can move the gradients at and beside Sb. In our tests it moved some heavy elements' by next to nothing, and Bi's in Bi₂Se₃ by over half.", "The gradients are those of the magnetic state, whose order, uneven filling of the orbitals or slight distortion can give a site a gradient or an asymmetry that the structure's symmetry forbids.", "The remaining notes are on the crystal's structure and ground state.", "Ho is calculated as trivalent, with its 4f electrons held in the core, so their moment and levels are left out. Its PAW file is pslibrary's, regenerated with an added f projector that was set by agreement with VASP.", "The ground state's values with spin–orbit coupling are our DFT code's without it, plus the changes that VASP finds in r²SCAN, since our DFT code can't add it with our PAW files that hold 4f electrons in the core."], "caution": "The crystal's structure or ground state is in some doubt; see the notes after the results.", "values": {"sites": {"Sb": {"isomer_shift_mm_per_s": 1.82, "quadrupole_coupling_mm_per_s": 2.44, "Vzz_1e21_V_per_m2": -5.57, "asymmetry": 0.74, "Vzz_axis": "at 44° to its shortest bond (to Ho)", "contact_hyperfine_field_T": null}}}, "structure": {"cell": {"a": 11.991, "b": 8.673, "c": 7.839}, "sites": [["Ho", "4c", 0.0008, 0.25, 0.0454], ["Ho", "4c", 0.1935, 0.25, 0.6278], ["Ho", "4c", 0.2947, 0.25, 0.1592], ["Ho", "8d", 0.0663, 0.5386, 0.3204], ["Ni", "4c", 0.0116, 0.25, 0.4262], ["Sb", "8d", 0.1733, 0.0078, 0.9323]], "relaxed_in": "r²SCAN+rVV10", "starting_structure": "a calculated one from the Materials Project"}, "ground_state": {"method": "r²SCAN+rVV10", "program": "our DFT code", "energy_above_hull_meV_per_atom": 0, "magnetic_order_without_4f_moments": "ferromagnetic", "kind_of_order_is_decided_in_this_method": false}, "notes_on_the_results": {"notes": ["At Sb the calculation gives a contact hyperfine field of −1.4 T, counted as positive along the crystal's net spin moment.", "By Löwdin's projections, Sb's valence shell holds 1.47 s and 3.88 p electrons, of which the p orbital along the axis of Vzz holds 1.30 electrons, and the two across it 1.29 each on average. These counts move charge from anions to cations, so they compare only between sites with like neighbours, and to about 0.03 electron. In our tests an imbalance of under 0.2 electron followed the gradient poorly. In a few test crystals an s electron was worth about −19 mm/s of shift, and a p electron +1.", "The remaining notes are on the crystal's structure and ground state.", "DFT often gives a metal weak moments, outside its 4f shells, that the real one lacks, so this one's may not be real. In the real crystal, ordered 4f spins can induce such weak moments, and set their order."]}, "run_times": {"this_property": ["Our DFT code, r²SCAN+rVV10 single point with electric field gradients, 2 runs (32 atoms, spin-polarised): 3.0 min (72 k-points) and 3.9 min (144 k-points) on 16 vCPUs (AMD EPYC).", "Our DFT code, r²SCAN+rVV10 single point (32 atoms, 120 k-points, spin-polarised): 4.5 min on 16 vCPUs (AMD EPYC).", "Together these used 3.0 vCPU-hours."]}}